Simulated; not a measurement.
{"series": "N(CH3)2* → CH3NCH2* + H* on Mo₃Si(110)", "what_changes": "the layer that covers the face", "about": "These values are gathered from the members' own records, and the series may have further members that aren't given here. A pair of members is compared in the methods that have both. The methods disagree on it if two put it in opposite orders, each by more than any stated margin, and it's otherwise too close to tell if one is within that margin. Signs are counted likewise. A percentage is null where the mean size is within the margin. Agreement between methods doesn't show that they're right.", "quantities": [{"quantity": "the top above the reactants, in eV", "methods_and_checks": ["Plane-wave PAW DFT. rev-vdW-DF2 made the structures and vibrations, from starts that learned potentials proposed, and r²SCAN+rVV10, optB88-vdW and RPBE are single points on those structures. optB88-vdW is close kin to rev-vdW-DF2, so their agreement shows little. RPBE has no dispersion, so it binds large fragments too weakly, to the slab and to each other. A star marks what is adsorbed. Energies are electronic, with no zero-point energy unless they say so. PET-MAD ran with D3 dispersion. A covered cell keeps its whole layer, and no barrier to getting through that is counted. Against 15 barriers of small molecules on Ru, Rh, Ir and NiAl, derived from measurements (three are those of functionals that match molecular beams, one of them RPBE), the mean absolute error was 0.41 eV (46% of the mean size) in rev-vdW-DF2, 0.50 (55%) in r²SCAN+rVV10, 0.35 (39%) in optB88-vdW and 0.16 (18%) in RPBE. On average rev-vdW-DF2 put the 7 from the gas 0.56 eV (77%) too low, the 5 splittings on the surface 0.29 eV (31%) too low and the 3 recombinations 0.28 eV (22%) too high. In rev-vdW-DF2, 29 differences between them of over 0.2 eV (0.87 on average) were 58% off, and 86% had the right sign. So rev-vdW-DF2 missed our pass mark (0.2 eV and 25%, with differences under 50% off and 85% right in sign). RPBE met it. Trends between faces are barely tested. No measured case had a halogen, a precursor or a large ligand, or was on Mo or a silicide. That check is of clean faces. Among spectators only two values were checked, water's binding among O on Ru and CO's barrier to burning among O on Rh (with 0.44 of a layer, against the measured 0.5), and the mean absolute error was 0.18 eV (20% of the mean size) in rev-vdW-DF2, 0.33 (37%) in r²SCAN+rVV10, 0.18 (21%) in optB88-vdW and 0.27 (30%) in RPBE. These are too few for a pass."], "members": [{"member": "none", "rev-vdW-DF2": 0.94, "r²SCAN+rVV10": 1.01, "optB88-vdW": 1.02, "RPBE": 1.06}, {"member": "C*, 12 in the cell, or 8.9 a nm²", "note": "Its own record lists doubts. ", "r²SCAN+rVV10": 1.43, "optB88-vdW": 1.6, "RPBE": 1.61}, {"member": "O*, 16 in the cell, or 11.8 a nm²", "note": "Its own record lists doubts. ", "rev-vdW-DF2": 1.05, "r²SCAN+rVV10": 1.03, "optB88-vdW": 1.01, "RPBE": 1.06}, {"member": "Si*, 16 in the cell, or 11.8 a nm²", "note": "Its own record lists doubts.", "rev-vdW-DF2": 1.5, "r²SCAN+rVV10": 1.59, "optB88-vdW": 1.49, "RPBE": 1.63}, {"member": "N*, 20 in the cell, or 14.8 a nm²", "note": "Its own record lists doubts. ", "rev-vdW-DF2": 1.14, "r²SCAN+rVV10": 1.23, "optB88-vdW": 1.16, "RPBE": 1.3}]}]}